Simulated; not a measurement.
{"formula": "Sc6FeTe2", "space_group": "P-62m", "property": "surface energy and work function", "of": {"face": "(1 1 -2 0)", "terminations": ["2 Sc, with FeTe2 at 0.91 Å beneath it as cut", "Sc, with 2 Sc at 0.31 Å beneath it as cut"]}, "method": {"name": "r²SCAN on a slab", "program": "dft", "known_error": "In our r²SCAN tests on four faces of Fe and Ni, work functions were 0.25 to 1.0 eV too low, and Fe's mean surface energy matched measurement; other magnets' are untested."}, "notes": ["Those differ slightly, which adds to the error of any difference between the runs, and can by itself fail a check.", "The slab was started in the crystal's magnetic order, and no other was tried at the face.", "The surface stress is rough: in our test on one face of a metal, it went from 0.8 to 1.9 N/m with the mesh and the thickness.", "The moments are sizes, for each element's outermost atoms, however deep those lie. Each is within a sphere whose radius is about 0.4 of its atom's shortest bond, so a change in that bond at the face changes the value by that alone.", "The cut breaks 19.4 Sc–Sc (3.26 to 3.47 Å), 15.5 Sc–Te (3.02 to 3.06 Å) and 1.9 Sc–Fe (3.01 Å) bonds per nm², for the two new faces together.", "The slab's two sides differ, so its energy and stress are their means, and any pair of numbers is in the order of the terminations.", "The slab is bare and stoichiometric. A learned potential (PET-OMat) chose its cut and starting positions, from which r²SCAN relaxed it, with its middle held. A reconstruction may have been missed, and no other thickness was tried.", "The values leave out spin–orbit coupling.", "The remaining notes are on the crystal's structure and ground state.", "r²SCAN can give a metal moments that are too large, or that the real one lacks, and can choose the wrong order."], "values": {"mean_surface_energy_J_per_m2": 0.95, "work_function_eV": [3.03, 3.14], "mean_tensile_surface_stress_averaged_over_directions_N_per_m": 0.8, "outer_atoms_move_out_from_slab_middle_A": [{"Sc": -0.01}, {"Sc": 0.16}], "moment_within_spheres_of_topmost_atoms_μB": [{"Fe": 2.15}, {"Fe": 2.14}], "their_moment_within_spheres_in_the_crystal_μB": [{"Fe": 2.39}, {"Fe": 2.39}]}, "structure": {"cell": {"a": 7.711, "c": 3.852}, "sites": [["Sc", "3f", 0.3905, 0, 0], ["Sc", "3g", 0.7645, 0, 0.5], ["Fe", "1a", 0, 0, 0], ["Te", "2d", "1/3", "2/3", 0.5]], "relaxed_in": "r²SCAN", "starting_structure": "a calculated one from the Materials Project", "slab": {"atoms": 27, "thickness_A": 11.6, "surface_cell": {"a": 3.85, "b": 13.36, "gamma": 90.0}}}, "ground_state": {"method": "r²SCAN", "program": "dft", "energy_above_hull_meV_per_atom": 0, "magnetic_order": "ferromagnetic"}, "notes_on_the_results": {"notes": ["Another cut of this face gives 0.97 J/m², as the mean of its two sides."]}, "run_times": {"this_property": ["The learned potential PET-OMat, first guess at the structure, which DFT may not use (9 atoms): 7 s on 4 vCPUs (Intel Xeon).", "The learned potential PET-OMat, screening and relaxations of candidate slabs, 3 runs (at most 96 atoms): from 26 s (1 face) to 2.0 min (9 faces) on 16 vCPUs, summing to 3.3 min.", "r²SCAN relaxation in a fixed cell, 3 runs (spin-polarised, cell with vacuum): from 1.8 min (27 atoms, 30 k-points, 4 steps) to 2.2 min (27 atoms, 30 k-points, 5 steps) on 16 vCPUs (AMD EPYC), summing to 6.3 min.", "r²SCAN single point, 7 runs (spin-polarised): from 34 s (9 atoms, 1,088 k-points) to 3.0 min (18 atoms, 120 k-points, cell with vacuum) on 16 vCPUs (AMD EPYC), summing to 14 min.", "r²SCAN relaxation in a fixed cell (27 atoms, 25 k-points, spin-polarised, cell with vacuum, 6 steps): 6.6 min on 16 vCPUs (AMD EPYC).", "Together these used 8.2 vCPU-hours.", "These runs were for 4 cuts of its faces together."]}}